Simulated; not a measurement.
{"formula": "Nd2Zr2O7", "space_group": "Fd-3m", "property": "relaxed structure and ground state", "method": {"name": "SCAN", "program": "VASP 6.6.1", "in_general": "The crystal is relaxed with density functional theory in VASP, a plane-wave PAW code, using SCAN, a meta-GGA functional, with spin. DFT starts from a learned potential's guess (PET-MAD or PET-OMat) where that lies near the starting structure, and from the starting structure too where the guess goes far. A few collinear magnetic orders are tried wherever a moment survives, and the relaxation keeps the starting symmetry unless such an order lowers it. All this is at 0 K, for perfectly ordered crystals, without zero-point energy, spin–orbit coupling, a Hubbard U or long-range dispersion forces. VASP gives the energies, forces and stresses, and our own optimiser moves the atoms and the cell, with the stress corrected for the finite cutoff.", "caveats": ["Holding 4f in the core can leave false steps in formation energy against La and Lu, which keep it in the valence. We haven't measured them in SCAN. A frozen 4f shell overstates the lanthanides' contraction. In our r²SCAN tests against measured cells, insulators' volumes were typically 2% too large with Pr or Nd and 1 to 2% too small with Dy to Tm, against 0.5% too large with Y, La or Lu.", "Our PAW files hold the 4f electrons of Nd in the core, as those of a trivalent ion, so its 4f moments and levels are left out unless a method treats that shell by name."]}, "notes": ["Nd is calculated as trivalent, with its 4f electrons held in the core, so their moment and levels are left out.", "Holding 4f in the core can leave false steps in formation energy against La and Lu, which keep it in the valence. We haven't measured them in SCAN. A frozen 4f shell overstates the lanthanides' contraction. In our r²SCAN tests against measured cells, insulators' volumes were typically 2% too large with Pr or Nd and 1 to 2% too small with Dy to Tm, against 0.5% too large with Y, La or Lu."], "values": {"volume_Å3_per_atom": 13.88, "density_g_per_cm3": 6.34, "formation_energy_eV_per_atom": -3.79, "band_gap_eV": 4.06, "least_direct_gap_eV": 4.08, "magnetic_order_without_4f_moments": "none"}, "structure": {"origin_choice": 2, "cell": {"a": 10.69}, "sites": [["Nd", "16c", 0, 0, 0], ["Zr", "16d", 0.5, 0.5, 0.5], ["O", "8a", 0.125, 0.125, 0.125], ["O", "48f", 0.4156, 0.125, 0.125]], "relaxed_in": "SCAN", "starting_structure": "a measured one from the Crystallography Open Database", "before_relaxation": {"space_group": "Fd-3m", "origin_choice": 2, "cell": {"a": 10.684}, "sites": [["Nd", "16c", 0, 0, 0], ["Zr", "16d", 0.5, 0.5, 0.5], ["O", "8a", 0.125, 0.125, 0.125], ["O", "48f", 0.4154, 0.125, 0.125]]}}, "measured": ["Measured at an unlisted temperature: a = 10.684 Å (Physica Status Solidi, Sectio B: Basic Research 101, 765, 1980; COD 1530978). The relaxed volume is 0.2% larger. In the measured cell, the relaxed fractional coordinates put every atom within 0.01 Å of its measured place."], "notes_on_the_results": {"notes": ["Relaxed Nd₂Zr₂O₇: space group Fd-3m, 22 atoms in the primitive cell, 13.88 Å³ per atom, 6.34 g/cm³", "Neighbours: Nd has 8 O (2 at 2.31 and 6 at 2.59 Å). Zr has 6 O at 2.09 Å [ZrO₆ octahedron, angles 82 to 98°]. O1 has 4 Nd at 2.31 Å. O2 has 2 Zr at 2.09 Å (129° apart) and 2 Nd at 2.59 Å. The shortest Nd–Nd distance is 3.78 Å, Nd–Zr 3.78 Å and Zr–Zr 3.78 Å.", "Formation energy: −3.790 eV per atom, from double hcp Nd (space group P6_3/mmc), ω-Zr (space group P6/mmm; SCAN puts this form 15 meV per atom lower than hcp Zr) and O₂ molecules.", "Magnetism: no moments survive from a start with parallel spins. Nd's 4f moment is left out, since its 4f electrons are held in the core.", "Band gap (SCAN): 4.06 eV, indirect, from X to Γ. The least direct gap is 4.08 eV, at Γ."]}, "run_times": {"this_calculation": ["The learned potential PET-OMat, first guess at the structure, which DFT may not use (22 atoms): 9 s on 4 vCPUs (AMD EPYC).", "VASP, SCAN single point, 2 runs (22 atoms): 6.6 min (16 k-points, spin-polarised, light settings) and 6.9 min (4×4×4 k-mesh) on 4 vCPUs (AMD EPYC).", "The learned potential PET-OMat, finite-difference Hessian to precondition DFT's relaxation (22 atoms): 9 s on 4 vCPUs (Intel Xeon).", "VASP, SCAN relaxation (22 atoms, 16 k-points, 4 steps): 11 min on 4 vCPUs (AMD EPYC).", "VASP, SCAN single point with band energies (22 atoms, 3×3×3 k-mesh, bands at 25 k-points): 15 min on 4 vCPUs (AMD EPYC).", "Together these used 2.6 vCPU-hours."]}}